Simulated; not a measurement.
{"formula": "Mg3P2", "space_group": "Ia-3", "property": "shifts of the vibrations at Γ with pressure", "method": {"name": "harmonic modes at Γ, from force constants by perturbation theory in r²SCAN, in cells with 2% less and more volume, with the shape and atoms relaxed", "program": "The DFT code, with our own scripts for the modes and their slopes", "known_error": "In our tests on 14 insulators without moments, half of 62 measured slopes, all under 10 cm⁻¹ per GPa, were met within 0.4, and nine in ten within 1.1."}, "notes": ["A Grüneisen parameter is −d ln ν/d ln V, and a slope is that times the frequency over the bulk modulus, both at zero pressure and 0 K.", "In our tests, two codes' Grüneisen parameters differed by up to 0.15 for lines above 170 cm⁻¹, and mostly by up to 0.4 for those from 90 to 150, and none under 90 was compared. For a line near 90 cm⁻¹ that pressure softens fast, they were −5.9 and −4.4.", "Polar modes are taken at their transverse frequencies.", "The remaining notes are on the crystal's structure and ground state.", "The gap in r²SCAN is typically 20 to 30% too narrow, by our tests."], "structure": {"cell": {"a": 12.011}, "sites": [["Mg", "48e", 0.1038, 0.1362, 0.6299], ["P", "8a", 0, 0, 0], ["P", "24d", 0.2737, 0, 0.25]], "relaxed_in": "r²SCAN", "starting_structure": "a measured one from the Crystallography Open Database"}, "values": {"highest_mode_slope_cm-1_per_GPa": 8.5, "highest_mode_gruneisen_parameter": 1.36, "least_gruneisen_parameter_of_modes_from_50_cm-1": -1.1, "modes": [{"frequency_cm-1": 103, "symmetry": "Au", "allowed_in": "neither Raman nor infrared", "gruneisen_parameter": -1.1, "slope_cm-1_per_GPa": -1.8, "kinetic_energy_and_motion": "P 56%, Mg 44%"}, {"frequency_cm-1": 104, "symmetry": "Tu", "allowed_in": "infrared", "gruneisen_parameter": -1.1, "slope_cm-1_per_GPa": -1.8, "kinetic_energy_and_motion": "Mg 52%, P 48%"}, {"frequency_cm-1": 120, "symmetry": "Tg", "allowed_in": "Raman", "gruneisen_parameter": -0.3, "slope_cm-1_per_GPa": -0.6, "kinetic_energy_and_motion": "Mg 51%, P 49%"}, {"frequency_cm-1": 127, "symmetry": "Eu", "allowed_in": "neither Raman nor infrared", "gruneisen_parameter": -0.1, "slope_cm-1_per_GPa": -0.1, "kinetic_energy_and_motion": "Mg 53%, P 47%"}, {"frequency_cm-1": 130, "symmetry": "Tg", "allowed_in": "Raman", "gruneisen_parameter": -0.1, "slope_cm-1_per_GPa": -0.2, "kinetic_energy_and_motion": "Mg 53%, P 47%"}, {"frequency_cm-1": 132, "symmetry": "Tu", "allowed_in": "infrared", "gruneisen_parameter": -0.2, "slope_cm-1_per_GPa": -0.3, "kinetic_energy_and_motion": "Mg 61%, P 39%"}, {"frequency_cm-1": 149, "symmetry": "Tu", "allowed_in": "infrared", "gruneisen_parameter": 0.6, "slope_cm-1_per_GPa": 1.3, "kinetic_energy_and_motion": "Mg 72%, P 28%"}, {"frequency_cm-1": 160, "symmetry": "Tg", "allowed_in": "Raman", "gruneisen_parameter": 0.6, "slope_cm-1_per_GPa": 1.5, "kinetic_energy_and_motion": "Mg 66%, P 34%"}, {"frequency_cm-1": 162, "symmetry": "Eg", "allowed_in": "Raman", "gruneisen_parameter": 0.9, "slope_cm-1_per_GPa": 2.5, "kinetic_energy_and_motion": "Mg 68%, P 32%"}, {"frequency_cm-1": 164, "symmetry": "Ag", "allowed_in": "Raman", "gruneisen_parameter": 0.8, "slope_cm-1_per_GPa": 2.0, "kinetic_energy_and_motion": "Mg 60%, P 40%"}, {"frequency_cm-1": 179, "symmetry": "Tu", "allowed_in": "infrared", "gruneisen_parameter": 0.03, "slope_cm-1_per_GPa": 0.1, "kinetic_energy_and_motion": "Mg 54%, P 46%"}, {"frequency_cm-1": 182, "symmetry": "Tu", "allowed_in": "infrared", "gruneisen_parameter": 0.27, "slope_cm-1_per_GPa": 0.8, "kinetic_energy_and_motion": "Mg 52%, P 48%"}, {"frequency_cm-1": 187, "symmetry": "Tg", "allowed_in": "Raman", "gruneisen_parameter": 1.07, "slope_cm-1_per_GPa": 3.3, "kinetic_energy_and_motion": "Mg 89%"}, {"frequency_cm-1": 197, "symmetry": "Au", "allowed_in": "neither Raman nor infrared", "gruneisen_parameter": 0.5, "slope_cm-1_per_GPa": 1.6, "kinetic_energy_and_motion": "Mg 58%, P 42%"}, {"frequency_cm-1": 198, "symmetry": "Tg", "allowed_in": "Raman", "gruneisen_parameter": 1.37, "slope_cm-1_per_GPa": 4.4, "kinetic_energy_and_motion": "Mg 94%"}, {"frequency_cm-1": 198, "symmetry": "Tu", "allowed_in": "infrared", "gruneisen_parameter": 1.36, "slope_cm-1_per_GPa": 4.4, "kinetic_energy_and_motion": "Mg 93%"}, {"frequency_cm-1": 200, "symmetry": "Eg", "allowed_in": "Raman", "gruneisen_parameter": 1.53, "slope_cm-1_per_GPa": 5.0, "kinetic_energy_and_motion": "Mg 99%"}, {"frequency_cm-1": 201, "symmetry": "Eu", "allowed_in": "neither Raman nor infrared", "gruneisen_parameter": 1.17, "slope_cm-1_per_GPa": 3.8, "kinetic_energy_and_motion": "Mg 90%"}, {"frequency_cm-1": 203, "symmetry": "Ag", "allowed_in": "Raman", "gruneisen_parameter": 0.97, "slope_cm-1_per_GPa": 3.2, "kinetic_energy_and_motion": "Mg 95%"}, {"frequency_cm-1": 219, "symmetry": "Tg", "allowed_in": "Raman", "gruneisen_parameter": 1.06, "slope_cm-1_per_GPa": 3.8, "kinetic_energy_and_motion": "Mg 72%, P 28%"}, {"frequency_cm-1": 223, "symmetry": "Tu", "allowed_in": "infrared", "gruneisen_parameter": 0.71, "slope_cm-1_per_GPa": 2.6, "kinetic_energy_and_motion": "Mg 61%, P 39%"}, {"frequency_cm-1": 227, "symmetry": "Tg", "allowed_in": "Raman", "gruneisen_parameter": 0.91, "slope_cm-1_per_GPa": 3.4, "kinetic_energy_and_motion": "Mg 80%, P 20%"}, {"frequency_cm-1": 233, "symmetry": "Au", "allowed_in": "neither Raman nor infrared", "gruneisen_parameter": 1.71, "slope_cm-1_per_GPa": 6.4, "kinetic_energy_and_motion": "Mg 76%, P 24%"}, {"frequency_cm-1": 239, "symmetry": "Tu", "allowed_in": "infrared", "gruneisen_parameter": 1.59, "slope_cm-1_per_GPa": 6.2, "kinetic_energy_and_motion": "Mg 73%, P 27%"}, {"frequency_cm-1": 252, "symmetry": "Eu", "allowed_in": "neither Raman nor infrared", "gruneisen_parameter": 1.13, "slope_cm-1_per_GPa": 4.6, "kinetic_energy_and_motion": "Mg 54%, P 46%"}, {"frequency_cm-1": 256, "symmetry": "Tg", "allowed_in": "Raman", "gruneisen_parameter": 1.62, "slope_cm-1_per_GPa": 6.7, "kinetic_energy_and_motion": "Mg 81%, P 19%"}, {"frequency_cm-1": 260, "symmetry": "Tg", "allowed_in": "Raman", "gruneisen_parameter": 1.26, "slope_cm-1_per_GPa": 5.3, "kinetic_energy_and_motion": "Mg 60%, P 40%"}, {"frequency_cm-1": 272, "symmetry": "Tu", "allowed_in": "infrared", "gruneisen_parameter": 1.68, "slope_cm-1_per_GPa": 7.4, "kinetic_energy_and_motion": "Mg 50%, P 50%; stretches Mg–P"}, {"frequency_cm-1": 290, "symmetry": "Tu", "allowed_in": "infrared", "gruneisen_parameter": 1.62, "slope_cm-1_per_GPa": 7.6, "kinetic_energy_and_motion": "P 68%, Mg 32%; stretches Mg–P"}, {"frequency_cm-1": 298, "symmetry": "Tu", "allowed_in": "infrared", "gruneisen_parameter": 1.43, "slope_cm-1_per_GPa": 6.9, "kinetic_energy_and_motion": "P 70%, Mg 30%; stretches Mg–P"}, {"frequency_cm-1": 301, "symmetry": "Au", "allowed_in": "neither Raman nor infrared", "gruneisen_parameter": 1.35, "slope_cm-1_per_GPa": 6.6, "kinetic_energy_and_motion": "Mg 76%, P 24%; stretches Mg–P"}, {"frequency_cm-1": 302, "symmetry": "Tg", "allowed_in": "Raman", "gruneisen_parameter": 1.64, "slope_cm-1_per_GPa": 8.0, "kinetic_energy_and_motion": "P 56%, Mg 44%; stretches Mg–P"}, {"frequency_cm-1": 311, "symmetry": "Tg", "allowed_in": "Raman", "gruneisen_parameter": 1.52, "slope_cm-1_per_GPa": 7.7, "kinetic_energy_and_motion": "P 50%, Mg 50%; stretches Mg–P"}, {"frequency_cm-1": 314, "symmetry": "Eg", "allowed_in": "Raman", "gruneisen_parameter": 1.44, "slope_cm-1_per_GPa": 7.3, "kinetic_energy_and_motion": "P 64%, Mg 36%; stretches Mg–P"}, {"frequency_cm-1": 316, "symmetry": "Tu", "allowed_in": "infrared", "gruneisen_parameter": 1.74, "slope_cm-1_per_GPa": 8.9, "kinetic_energy_and_motion": "P 71%, Mg 29%; stretches Mg–P"}, {"frequency_cm-1": 322, "symmetry": "Eu", "allowed_in": "neither Raman nor infrared", "gruneisen_parameter": 1.79, "slope_cm-1_per_GPa": 9.3, "kinetic_energy_and_motion": "P 55%, Mg 45%; stretches Mg–P"}, {"frequency_cm-1": 322, "symmetry": "Tu", "allowed_in": "infrared", "gruneisen_parameter": 1.82, "slope_cm-1_per_GPa": 9.5, "kinetic_energy_and_motion": "P 54%, Mg 46%; stretches Mg–P"}, {"frequency_cm-1": 331, "symmetry": "Ag", "allowed_in": "Raman", "gruneisen_parameter": 1.43, "slope_cm-1_per_GPa": 7.7, "kinetic_energy_and_motion": "Mg 55%, P 45%; stretches Mg–P"}, {"frequency_cm-1": 335, "symmetry": "Tg", "allowed_in": "Raman", "gruneisen_parameter": 1.91, "slope_cm-1_per_GPa": 10.3, "kinetic_energy_and_motion": "Mg 55%, P 45%; stretches Mg–P"}, {"frequency_cm-1": 343, "symmetry": "Tu", "allowed_in": "infrared", "gruneisen_parameter": 1.71, "slope_cm-1_per_GPa": 9.5, "kinetic_energy_and_motion": "P 55%, Mg 45%; stretches Mg–P"}, {"frequency_cm-1": 347, "symmetry": "Au", "allowed_in": "neither Raman nor infrared", "gruneisen_parameter": 1.57, "slope_cm-1_per_GPa": 8.8, "kinetic_energy_and_motion": "P 54%, Mg 46%; stretches Mg–P"}, {"frequency_cm-1": 352, "symmetry": "Tu", "allowed_in": "infrared", "gruneisen_parameter": 1.85, "slope_cm-1_per_GPa": 10.6, "kinetic_energy_and_motion": "P 53%, Mg 47%; stretches Mg–P"}, {"frequency_cm-1": 353, "symmetry": "Ag", "allowed_in": "Raman", "gruneisen_parameter": 1.34, "slope_cm-1_per_GPa": 7.7, "kinetic_energy_and_motion": "Mg 90%; stretches Mg–P"}, {"frequency_cm-1": 356, "symmetry": "Eg", "allowed_in": "Raman", "gruneisen_parameter": 1.1, "slope_cm-1_per_GPa": 6.3, "kinetic_energy_and_motion": "Mg 97%"}, {"frequency_cm-1": 358, "symmetry": "Tg", "allowed_in": "Raman", "gruneisen_parameter": 1.42, "slope_cm-1_per_GPa": 8.2, "kinetic_energy_and_motion": "P 53%, Mg 47%; stretches Mg–P"}, {"frequency_cm-1": 376, "symmetry": "Tu", "allowed_in": "infrared", "gruneisen_parameter": 1.5, "slope_cm-1_per_GPa": 9.1, "kinetic_energy_and_motion": "P 51%, Mg 49%; stretches Mg–P"}, {"frequency_cm-1": 381, "symmetry": "Eu", "allowed_in": "neither Raman nor infrared", "gruneisen_parameter": 1.36, "slope_cm-1_per_GPa": 8.4, "kinetic_energy_and_motion": "Mg 58%, P 42%; stretches Mg–P"}, {"frequency_cm-1": 388, "symmetry": "Tg", "allowed_in": "Raman", "gruneisen_parameter": 1.36, "slope_cm-1_per_GPa": 8.5, "kinetic_energy_and_motion": "Mg 57%, P 43%; stretches Mg–P"}], "bulk_modulus_GPa": 62}, "ground_state": {"method": "r²SCAN", "program": "dft", "energy_above_hull_meV_per_atom": 0, "magnetic_order": "none"}, "notes_on_the_results": {"notes": ["A separate calculation of its harmonic spectrum, by frozen waves, found no imaginary mode at its own wavevectors."]}, "run_times": {"this_property": ["r²SCAN relaxation in a fixed cell, 3 runs (40 atoms, 4×4×4 k-mesh): from 13 s to 20 s (both of those: 4 steps) on 16 vCPUs (AMD EPYC), summing to 50 s.", "r²SCAN DFPT Γ-point phonons with their ground state, 3 runs (40 atoms, 3×3×3 k-mesh): 76 s to 1.7 min each on 16 vCPUs (AMD EPYC), summing to 4.5 min.", "Together these used 86 vCPU-minutes."]}}